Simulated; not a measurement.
{"fragment": "CH3O", "formula": "CH3O", "covered_by": "F*, 12 in the cell, or 11.9 a nm²", "face": "Rh(111)", "about": "Part of a network of reactions for the thermal atomic layer deposition of Rh on itself. The slab was cut from the crystal at rev-vdW-DF2's lattice (a = 3.811 Å), and is 6.6 Å thick, with its lowest 50% of atoms held. In rev-vdW-DF2's tests of this slab with Cl, CO and an adatom, a finer k-mesh than the energies' moved an energy of adsorption by up to 0.01 eV (0.6%), a wider cell (where the site was the same) by 0.04 eV (2.1%), and more held layers by 0.06 eV (3.0%), where the percentages are of those energies' mean size. The clean slab has no moment in rev-vdW-DF2, but r²SCAN+rVV10 has a magnetic state that is 3 meV an atom lower, which isn't used.", "method": "Plane-wave PAW DFT in our DFT code. rev-vdW-DF2 made the structures and vibrations, from starts that learned potentials proposed, and r²SCAN+rVV10, optB88-vdW and RPBE are single points on those structures. optB88-vdW is close kin to rev-vdW-DF2, so their agreement shows little. RPBE has no dispersion, so it binds large fragments too weakly, to the slab and to each other. A star marks what is adsorbed. Energies are electronic, with no zero-point energy unless they say so. PET-MAD ran with D3 dispersion. The slab is Rh64, with its lowest 32 atoms held, in a cell of 1.01 nm² by 22.5 Å, with a dipole correction. Its k-mesh is 2×2 shifted for structures and 3×3 shifted for energies, which are extrapolated from a Gaussian smearing of 0.2 eV. Each energy had a search for lower electronic states. rev-vdW-DF2's also tested for a magnet, and the other methods have spin only where it found one. In a bond or a structure the slab's atoms are marked (s) and the layer's (l), and z is from the slab's highest atom under the layer alone. Atoms count as bonded within 1.22 times the sum of their covalent radii plus 0.1 Å, and hollows of different stacking aren't told apart. Wavenumbers are with the slab held still, so by the reduced mass the stretch of a bond to one of its atoms is too low, by up to about half where that atom is much the lighter. The layer is held still too, so the stretch of a heavy atom's bond to one of its light atoms can be several times too low. The layer's copies are spectators, and whatever the equation names is added to them. Every structure has that same count, which stay whole on the slab but are arranged anew, and its energy is taken against the layer alone, as its own search arranged it, which needn't be the lowest way. What is added can squeeze the spectators into the rest of a small cell, which can cost more than on a wide face at this coverage. Only a metal atom that is added, bare or in a complex, may bond to spectators, and not if one of its ligands is their like. Any other bond to one counts as another species, and so as another step. Whether such a layer would form, or last at a process's temperature, isn't tested here.", "the_layer_alone_in_rev-vdW-DF2": {"copies_by_their_bonds": {"F to 2 Rh": 6, "F to 1 Rh": 4, "F to 3 Rh": 2}}, "known_errors": ["Against 9 binding energies of H, O and small molecules on Ru, Rh and Ir, derived from measurements, the mean absolute error was 0.33 eV (29% of the mean size) in rev-vdW-DF2, 0.49 (43%) in r²SCAN+rVV10, 0.33 (29%) in optB88-vdW and 0.29 (25%) in RPBE. In rev-vdW-DF2, all of them were too strong. RPBE's error is mostly that of NH₃ and two alkanes, which it binds too weakly or not at all. In rev-vdW-DF2, 7 differences between them of over 0.2 eV (0.61 on average) were 25% off, and 100% had the right sign. So rev-vdW-DF2 missed our pass mark (0.2 eV and 25%, with differences under 50% off and 85% right in sign). Trends between faces are barely tested. No measured case had a halogen, a precursor or a large ligand, or was on Mo or a compound.", "That check is of clean faces. Among spectators only two values were checked, water's binding among O on Ru and CO's barrier to burning among O on Rh (with 0.44 of a layer, against the measured 0.5), and the mean absolute error was 0.18 eV (20% of the mean size) in rev-vdW-DF2, 0.33 (37%) in r²SCAN+rVV10, 0.18 (21%) in optB88-vdW and 0.27 (30%) in RPBE. These are too few for a pass.", "A lower arrangement may exist. A fragment that is no step's reactant has seldom had such a start.", "Of 161 random states and tops on covered faces, a search twice as long from another seed found one lower by over 0.1 eV for 29 (18%), by 1.12 eV at most, and only a higher one for 25. It found one for 1 of the 2 that had none.", "In 14 random cases with no spin in the narrower cells, VASP's r²SCAN+rVV10 gave the saddles' heights over their two ends within 0.008 eV of this program's on average (1.0% of their mean size), and 0.04 eV at worst."], "search": "The learned potential PET-MAD relaxed 72 starts, and then 32 changes to the lowest. Some were set aside, as it bonded to a spectator (22 starts); it broke up (3 starts). Another learned potential relaxed the lowest again. DFT relaxed 5 of the proposed structures.", "reaction": "CH4(g) + H2O(g) → CH3O* + 1.5 H2(g)", "its_energy_eV": {"covered": {"rev-vdW-DF2": 0.97, "r²SCAN+rVV10": 1.05, "optB88-vdW": 0.87, "RPBE": 2.04, "range": "1.17 eV, 95% of their mean size (0.18 eV without RPBE)", "signs": "agree"}, "clean": {"rev-vdW-DF2": 0.84, "r²SCAN+rVV10": 0.79, "optB88-vdW": 0.76, "RPBE": 1.68}}, "rise_from_the_clean_face_eV": {"rev-vdW-DF2": 0.13, "r²SCAN+rVV10": 0.25, "optB88-vdW": 0.11, "RPBE": 0.37, "range": "0.26 eV, 121% of their mean size (0.14 eV without RPBE)", "signs": "agree"}, "in_rev-vdW-DF2": {"bonded": "O to 3 Rh", "bonded_on_the_clean_face": "O to 3 Rh", "bonds_to_the_slab_Å": {"O5–Rh(s)": [2.04, 2.09, 2.09]}, "own_bonds_Å": {"C1–H2": 1.1, "C1–H3": 1.1, "C1–H4": 1.1, "C1–O5": 1.46}, "bader_charge_e": -0.17, "bader_charges_e": {"C1": 0.37, "H2": 0.12, "H3": 0.1, "H4": 0.12, "O5": -0.89}, "work_function_eV": {"the_layer_alone": 8.14, "with_it": 7.51}, "wavenumbers_cm-1": "121 160 163 314 362 425 854 1106 1110 1383 1389 1397 2949 3055 3058", "to_the_nearest_spectators_Å": ["H4–F(l) 2.28", "H2–F(l) 2.29", "O5–F(l) 2.78"], "structure_Å": "C1 0.00 0.00 2.78; H2 0.00 1.06 3.08; H3 -0.91 -0.52 3.11; H4 0.91 -0.53 3.09; O5 -0.02 -0.02 1.32; Rh(s) -0.07 -1.65 0.01; Rh(s) -1.44 0.76 0.00; Rh(s) 1.36 0.75 0.03; F(l) 2.61 -1.41 1.86; F(l) 0.01 2.99 1.85; F(l) -2.79 0.12 1.54"}, "run_times": ["a search for a fragment's layers with the learned potential PET-MAD (88 atoms): 1,709 s on 16 vCPUs (AMD EPYC).", "anneals by molecular dynamics, and relaxations with a learned potential, and not DFT (76 atoms): 104 s on one shared H100.", "relaxations with a learned potential, and not DFT, 2 runs (76 to 81 atoms): 2 s each on one shared H100.", "rev-vdW-DF2 relaxation of a slab in our DFT code, 9 runs (76 to 81 atoms): 58 to 320 s each on 16 vCPUs (AMD EPYC, Intel Xeon).", "rev-vdW-DF2 single point on a slab in our DFT code, with a search for lower electronic states, 3 runs (76 to 81 atoms): 21 to 319 s each on 16 vCPUs (AMD EPYC).", "a search for a fragment's poses with the learned potential PET-MAD (69 atoms): 113 s on 16 vCPUs (AMD EPYC).", "a search for a fragment's poses among spectators with the learned potential PET-MAD (81 atoms): 424 s on 16 vCPUs (Intel Xeon).", "r²SCAN+rVV10 single point on a slab in our DFT code, with a search for lower electronic states, 2 runs (76 to 81 atoms): 120 to 310 s each on 16 vCPUs (AMD EPYC, Intel Xeon).", "optB88-vdW single point on a slab in our DFT code, with a search for lower electronic states, 2 runs (76 to 81 atoms): 36 to 81 s each on 16 vCPUs (AMD EPYC, Intel Xeon).", "RPBE single point on a slab in our DFT code, with a search for lower electronic states, 2 runs (76 to 81 atoms): 35 to 101 s each on 16 vCPUs (AMD EPYC, Intel Xeon).", "rev-vdW-DF2 force constants of an adsorbate by finite differences in our DFT code (81 atoms): 584 s on 16 vCPUs (Intel Xeon)."]}